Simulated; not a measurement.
{"formula": "AuAlTe2", "space_group": "Ibam", "property": "Bader charges", "method": {"name": "r²SCAN+rVV10, with Bader's analysis of the density", "program": "our DFT code", "known_error": "In our tests on over 100 crystals, our DFT code's and VASP's mean charges of an element differed by 0.01 e in the median, and by about 0.3 e at most, in perchlorates, where our DFT code's match a calculation with all the electrons."}, "notes": ["A Bader charge is not an oxidation state: in a salt it's usually smaller, and in an alloy it also counts how the atoms share the space.", "Our own script averages the atoms' charges, and gives any maximum of the density on a bond between two like atoms of a non-metal or metalloid to those atoms.", "The values leave out spin–orbit coupling.", "The remaining notes are on the crystal's structure and ground state.", "Without spin–orbit coupling, a narrow gap in r²SCAN+rVV10 of a compound of Sb, Te, Hg or Tl can be too wide as well as too narrow."], "caution": "The crystal's structure or ground state is in some doubt; see the notes after the results.", "values": {"mean_charges_e": {"Au": -0.19, "Al": 1.97, "Te": -0.89}, "mean_basin_volumes_Å3": {"Au": 28.7, "Al": 8.3, "Te": 40.0}}, "structure": {"cell": {"a": 7.119, "b": 9.928, "c": 6.623}, "sites": [["Au", "4c", 0, 0, 0], ["Al", "4b", 0.5, 0, 0.25], ["Te", "8j", 0.2004, 0.3496, 0]], "relaxed_in": "r²SCAN+rVV10", "starting_structure": "a calculated one from the Open Quantum Materials Database"}, "ground_state": {"method": "r²SCAN+rVV10", "program": "our DFT code", "energy_above_hull_meV_per_atom": 7, "magnetic_order": "none"}, "notes_on_the_results": {"notes": ["The remaining notes are on the crystal's structure and ground state.", "Learned potentials relaxed some other structures of this formula and put them higher, and DFT didn't calculate them, so one may still be lower."]}, "run_times": {"this_property": ["Our DFT code, r²SCAN+rVV10 single point with Bader charges (8 atoms, 192 k-points): 24 s on 4 vCPUs (AMD EPYC)."]}}